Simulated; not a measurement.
{"formula": "Ca4PdGa3", "space_group": "Pmm2", "property": "surface energy and work function", "of": {"face": "(1 0 0)", "terminations": ["Ca2PdGa, with Ca2Ga2 at 2.12 Å beneath it as cut", "Ca2Ga2, with Ca2PdGa at 2.12 Å beneath it as cut"]}, "method": {"name": "r²SCAN on a slab", "program": "dft", "known_error": "In our r²SCAN tests, work functions were 0.2 eV too low on average and up to 0.7 (37 faces of 16 crystals), and five elements' mean surface energies within 21% of measurement; compounds' are untested."}, "notes": ["The surface stress is rough: in our test on one face of a metal, it went from 0.8 to 1.9 N/m with the mesh and the thickness.", "The slab's two sides differ, so its energy and stress are their means, and any pair of numbers is in the order of the terminations.", "The slab is bare and stoichiometric. A learned potential (PET-OMat) chose its cut and starting positions, from which r²SCAN relaxed it, with its middle held. A reconstruction may have been missed, and no other thickness was tried."], "structure": {"cell": {"a": 4.231, "b": 4.333, "c": 11.168}, "sites": [["Ca", "1a", 0, 0, 0], ["Ca", "1b", 0, 0.5, 0.2911], ["Ca", "1c", 0.5, 0, 0.5081], ["Ca", "1d", 0.5, 0.5, 0.7905], ["Pd", "1a", 0, 0, 0.7046], ["Ga", "1b", 0, 0.5, 0.5888], ["Ga", "1c", 0.5, 0, 0.2153], ["Ga", "1d", 0.5, 0.5, 0.0783]], "relaxed_in": "r²SCAN", "starting_structure": "a calculated one from the Alexandria database", "slab": {"atoms": 24, "thickness_A": 12.7, "surface_cell": {"a": 4.33, "b": 11.17, "gamma": 90.0}}}, "values": {"mean_surface_energy_J_per_m2": 0.82, "work_function_eV": [2.91, 3.0], "mean_tensile_surface_stress_averaged_over_directions_N_per_m": 0.4, "outer_atoms_move_out_from_slab_middle_A": [{"Ca": -0.15, "Pd": -0.25, "Ga": -0.04}, {"Ca": -0.07, "Ga": -0.19}]}, "ground_state": {"method": "r²SCAN", "program": "dft", "energy_above_hull_meV_per_atom": 26, "magnetic_order": "none"}, "notes_on_the_results": {"notes": ["The cut breaks 18.6 Ca–Ga (3.09 to 3.20 Å), 8.3 Ca–Ca (3.83 to 3.88 Å) and 6.2 Ca–Pd (3.05 to 3.18 Å) bonds per nm², for the two new faces together."]}, "run_times": {"this_property": ["The learned potential PET-OMat, first guess at the structure, which DFT may not use (8 atoms): 8 s on 4 vCPUs (AMD EPYC).", "The learned potential PET-OMat, screening and relaxations of candidate slabs, 3 runs (at most 112 atoms): from 24 s (1 face) to 3.2 min (12 faces) on 16 vCPUs (AMD EPYC), summing to 4.2 min.", "r²SCAN relaxation in a fixed cell, 4 runs (cell with vacuum): from 14 s (8 atoms, 81 k-points, 4 steps) to 2.0 min (24 atoms, 36 k-points, 6 steps) on 16 vCPUs (Intel Xeon), summing to 4.0 min.", "r²SCAN single point, 2 runs (8 atoms, 169 k-points, cell with vacuum): 39 to 43 s each on 4 vCPUs (Intel Xeon).", "r²SCAN single point, 5 runs: from 21 s (8 atoms, 1,040 k-points) to 82 s (24 atoms, 65 k-points, cell with vacuum) on 16 vCPUs (Intel Xeon), summing to 3.6 min.", "Together these used 3.3 vCPU-hours.", "These runs were for 4 cuts of its faces together."]}}